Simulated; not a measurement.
{"formula": "TlYMo2O8", "space_group": "P-3m1", "property": "electric field gradients and quadrupole couplings", "method": {"name": "r²SCAN", "program": "dft", "known_error": "In our tests on 74 crystals, 83 quadrupole couplings of various elements lay typically 10% from the measured ones, and within 25% four times in five, though small ones can be far off."}, "notes": ["The gradients are for atoms at rest. Vzz is the tensor's principal value of largest size. A coupling is the size of eQVzz/h, for the isotope's tabulated quadrupole moment Q (Stone, IAEA, INDC(NDS)-0833, 2021). A site's number counts its element's sites in the structure's order.", "Spin–orbit coupling is left out, which can move the gradients at and beside Tl. In our tests it moved some heavy elements' by next to nothing, and Bi's in Bi₂Se₃ by over half.", "We haven't compared a gradient at Tl with measurement, so the known error doesn't cover it.", "The remaining notes are on the crystal's structure and ground state.", "In a wide-gap oxide of Ti, V, Nb, Ta, Mo or W, the gap in r²SCAN is typically 0 to 15% below the measured edge of absorption, by our tests."], "caution": "The crystal's structure or ground state is in some doubt; see the notes after the results.", "values": {"sites": {"Tl": {"Vzz_1e21_V_per_m2": -10.6, "asymmetry": 0.0}, "Y": {"Vzz_1e21_V_per_m2": -4.07, "asymmetry": 0.0}, "Mo": {"Vzz_1e21_V_per_m2": 0.97, "asymmetry": 0.0, "isotope": "95Mo", "quadrupole_coupling_size_MHz": 0.516, "highest_NQR_line_MHz": 0.155}, "O1": {"Vzz_1e21_V_per_m2": 0.197, "asymmetry": 0.0, "Vzz_axis": "along c (towards a neighbouring Mo)", "isotope": "17O", "quadrupole_coupling_size_MHz": 0.122, "highest_NQR_line_MHz": 0.037}, "O2": {"Vzz_1e21_V_per_m2": 2.32, "asymmetry": 0.28, "Vzz_axis": "towards a neighbouring Mo", "isotope": "17O", "quadrupole_coupling_size_MHz": 1.44, "highest_NQR_line_MHz": 0.425}}}, "structure": {"cell": {"a": 5.976, "c": 7.553}, "sites": [["Tl", "1a", 0, 0, 0], ["Y", "1b", 0, 0, 0.5], ["Mo", "2d", "1/3", "2/3", 0.2399], ["O", "2d", "1/3", "2/3", 1.0122], ["O", "6i", 0.1705, 0.8295, 0.3167]], "relaxed_in": "r²SCAN", "starting_structure": "a calculated one from the Open Quantum Materials Database"}, "ground_state": {"method": "r²SCAN", "program": "dft", "energy_above_hull_meV_per_atom": 20, "magnetic_order": "none"}, "notes_on_the_results": {"notes": ["By Löwdin's projections, O1's p orbital along the axis of Vzz holds 1.53 electrons, and the two across it 1.59 each on average; O2's p orbital along the axis of Vzz holds 1.55 electrons, and the two across it 1.66 each on average. These counts move charge from anions to cations, so they compare only between sites with like neighbours, and to about 0.03 electron. In our tests an imbalance of under 0.2 electron followed the gradient poorly.", "The remaining notes are on the crystal's structure and ground state.", "The crystal lies 20 meV per atom above another structure of this formula, one built by analogy with a form of TlNdMo₂O₈, in space group P4/nnc."]}, "run_times": {"this_property": ["r²SCAN single point with electric field gradients (12 atoms, 240 k-points): 19 s on 4 vCPUs (Intel Xeon).", "r²SCAN single point (12 atoms, 240 k-points): 25 s on 4 vCPUs (Intel Xeon).", "Together these used 2.9 vCPU-minutes."]}}